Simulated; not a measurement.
{"formula": "Hf3Zr3GeSb2", "space_group": "P-62m", "property": "relaxed structure and formation energy", "method": {"name": "r²SCAN", "program": "dft", "known_error": "On compounds other than oxides and halides in our tests, it missed measured formation enthalpies by 0.06 eV per atom and volumes by 1.6% on average. Its competing phases and elements may have used any of our builds. Put on one zero, their energies agreed within 0.13 meV per atom in nine of ten, but about one magnetic run in fifty ended in another state."}, "notes": ["A learned potential took the relaxation's first steps, and DFT finished it. No distortion of lower symmetry was looked for, except any that an order of spins or orbitals brings, so the crystal may be unstable against one.", "The values with spin–orbit coupling rest on a further run, with no atom moved. All the others leave it out.", "The hull is built from a list of measured and predicted phases of these elements, in the same method. Most of those were relaxed by a learned potential and then loosely by DFT, which in a few left the potential's cell as it was.", "In our tests the cohesive energies of 22 transition metals missed by 0.4 eV per atom on average, and a compound carries its elements' errors in proportion.", "The states at the Fermi level are averaged over about 0.1 eV."], "structure": {"cell": {"a": 7.549, "c": 3.92}, "sites": [["Hf", "3f", 0.3974, 0, 0], ["Zr", "3g", 0.754, 0, 0.5], ["Ge", "1a", 0, 0, 0], ["Sb", "2d", "1/3", "2/3", 0.5]], "relaxed_in": "r²SCAN", "before_relaxation": {"source": "a calculated one from the Open Quantum Materials Database", "space_group": "P-62m", "cell": {"a": 7.576, "c": 3.915}, "sites": [["Hf", "3f", 0.3977, 0, 0], ["Zr", "3g", 0.7529, 0, 0.5], ["Ge", "1a", 0, 0, 0], ["Sb", "2d", "1/3", "2/3", 0.5]]}}, "values": {"formation_energy_eV_per_atom": -0.652, "energy_above_hull_meV_per_atom": 96, "cohesive_energy_eV_per_atom": 5.67, "band_gap_eV": 0.0, "states_at_fermi_level_per_eV_per_atom": 0.33, "unenhanced_sommerfeld_coefficient_mJ_per_K2_per_mol_of_atoms": 0.78, "density_g_per_cm3": 9.66, "volume_Å3_per_atom": 21.5, "magnetic_order": "none", "formation_energy_with_spin_orbit_eV_per_atom": -0.651, "band_gap_with_spin_orbit_eV": 0.0, "states_at_fermi_level_with_spin_orbit_per_eV_per_atom": 0.34, "dimensions_of_bonding": 3, "is_polar": false, "nearest_neighbours_Å": {"Zr–Ge": 2.7, "Zr–Sb": 2.9, "Hf–Ge": 3.0}, "neighbours": {"Hf": "1 Ge at 3.00 Å, 4 Sb at 3.03 Å and 6 Zr (4 at 3.27 and 2 at 3.33 Å)", "Zr": "2 Ge at 2.70 Å, 2 Sb at 2.90 Å, 2 Zr at 3.22 Å and 6 Hf (4 at 3.27 and 2 at 3.33 Å)", "Ge": "6 Zr at 2.70 Å and 3 Hf at 3.00 Å", "Sb": "3 Zr at 2.90 Å and 6 Hf at 3.03 Å"}, "shortest_distances_of_other_pairs_Å": {"Hf–Hf": 3.92, "Ge–Ge": 3.92, "Sb–Sb": 3.92}, "lowest_mixture_of_other_formulas": [{"formula": "Zr10GeSb6", "space_group": "P-31m", "share_of_atoms": 0.283, "formation_energy_eV_per_atom": -0.876, "structure_is_by_analogy": true}, {"formula": "Hf3Sb", "space_group": "I-4", "share_of_atoms": 0.267, "formation_energy_eV_per_atom": -0.439, "structure_is_from": "the Materials Project"}, {"formula": "Zr6GeSb2", "space_group": "P-62m", "share_of_atoms": 0.25, "formation_energy_eV_per_atom": -0.798, "structure_is_by_analogy": true}, {"formula": "Hf2Ge", "space_group": "I4/mcm", "share_of_atoms": 0.2, "formation_energy_eV_per_atom": -0.718, "structure_is_from": "the Materials Project"}], "energy_above_that_mixture_meV_per_atom": 56}, "notes_on_the_results": {"notes": ["The formation energy is relative to hcp Hf, ω-Zr (lower in r²SCAN than its usual form), diamond Ge and rhombohedral Sb.", "The crystal lies 96 meV per atom above another structure of this formula, one from OQMD in space group P-62m too but with its atoms arranged differently. That structure has a formation energy of −0.749 eV per atom and 21.4 Å³ per atom, and is listed with 9 atoms in its primitive cell. On its own mesh of k-points, that structure's gap is zero in r²SCAN.", "No lower state came from starting with parallel spins."]}, "run_times": {"relaxation_and_ground_state": ["The learned potential PET-MAD, first guess at the structure, which DFT may not use (9 atoms): 10 s on 4 vCPUs (Intel Xeon).", "r²SCAN single point, 5 runs (9 atoms): from 25 s (225 k-points, light settings) to 54 s (637 k-points) on 4 vCPUs (Intel Xeon), summing to 3.4 min.", "r²SCAN relaxation (9 atoms, 250 k-points, 6 steps): 57 s on 4 vCPUs (Intel Xeon).", "r²SCAN single point with band energies (9 atoms, 270 k-points, bands at 128 k-points): 21 s on 16 vCPUs (Intel Xeon).", "r²SCAN single point with density of states (9 atoms, 128 k-points, 1,024-point k-mesh for the density of states): 81 s on 4 vCPUs (Intel Xeon).", "r²SCAN+SOC single point with density of states (9 atoms, 128 k-points, 1,024-point k-mesh for the density of states): 48 s on 16 vCPUs (Intel Xeon).", "Together these used 42 vCPU-minutes."]}}